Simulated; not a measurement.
{"formula": "KCaTaS4", "space_group": "P2_1/m", "property": "orbital make-up of the electronic states", "method": {"name": "r²SCAN+rVV10, with Löwdin's projections of the states", "program": "our DFT code", "known_error": "In our tests on 61 crystals, our DFT code and VASP agreed within 0.05 eV on a centre and 1 point on a share nine times in ten, but another choice of orbitals often changes a share by 10 to 60% of itself, and typically moves a centre by 0.1 eV, or by 0.3 for an early metal's d and 0.7 for a metal's p."}, "notes": ["Our DFT code projects the states on free atoms' orbitals, made orthogonal by Löwdin's method, and our own script averages over energy, so counts and shares are approximate.", "A shell's centre is the mean energy of the middle 80% of its filled states, over all its element's atoms, and its marks are the means around their 10% and 90% points. Its count includes its share of the bonds, so a formally empty shell has one too.", "Energies are from the valence-band top, and states are counted down to −17 eV. A shell may have gaps between its marks, so its centre is a mean and needn't be a level. Weight in a distant band can pull a mark far out, and the centre too.", "The shares of the highest filled and the lowest empty state are means over any states that are degenerate with them. Those within 0.3 eV can differ, since a flatter band nearby can outweigh that state.", "The rest of the states lies in shells that aren't named, such as most elements' outer s, or in no orbital, as between the atoms. Most metals' empty p shells aren't projected on, so their neighbours' counts and shares take in part of that weight.", "The empty d shell of Ca is projected on for the shares, and not for the counts.", "The d shell of Ca is wide enough to take in part of the neighbours' states, so its weight in the filled states can be too high.", "These states are calculated without spin–orbit coupling, which would split Ta 5d.", "The remaining notes are on the crystal's structure and ground state.", "The gap in r²SCAN+rVV10 is typically 20 to 30% too narrow, by our tests."], "values": {"filled_shells": {"K 3p": {"electrons_per_atom": 6.0, "centre_eV": -12.7, "lower_mark_eV": -12.8, "upper_mark_eV": -12.4}, "Ta 5d": {"electrons_per_atom": 3.7, "centre_eV": null, "lower_mark_eV": null, "upper_mark_eV": -1.6}, "S 3p": {"electrons_per_atom": 4.8, "centre_eV": -1.73, "lower_mark_eV": -3.1, "upper_mark_eV": -0.5}}, "shares_within_0.3_eV_of_the_valence_band_top_percent": {"S 3p": 96, "Ca 3d": 2, "Ta 5d": 1, "the rest": 2}, "shares_within_0.3_eV_of_the_conduction_band_bottom_percent": {"Ta 5d": 58, "S 3p": 20, "Ca 3d": 9, "the rest": 13}, "shares_of_the_highest_filled_state_percent": {"S 3p": 97, "Ca 3d": 1, "the rest": 1}, "shares_of_the_lowest_empty_state_percent": {"Ta 5d": 63, "S 3p": 17, "Ca 3d": 8, "the rest": 12}}, "structure": {"cell": {"a": 6.735, "b": 6.825, "c": 8.566, "beta": 107.56}, "sites": [["K", "2e", 0.2392, 0.25, 0.4387], ["Ca", "2e", 0.2766, 0.25, 0.9484], ["Ta", "2e", 0.727, 0.25, 0.8204], ["S", "2e", 0.9307, 0.25, 0.0824], ["S", "2e", 0.9282, 0.25, 0.6512], ["S", "4f", 0.4983, 0.007, 0.2224]], "relaxed_in": "r²SCAN+rVV10", "starting_structure": "a calculated one from the Alexandria database"}, "ground_state": {"method": "r²SCAN+rVV10", "program": "our DFT code", "energy_above_hull_meV_per_atom": 36, "magnetic_order": "none"}, "notes_on_the_results": {"notes": ["Part of Ta 5d lies far down, among the s bands, which pull its lower mark down to −8.6 eV, and can pull its centre too, which comes out at −2.76 eV, so neither is given as a value.", "The highest energy at which K 3p holds most of the states is −12.59 eV, and the next band begins 0.25 eV above that."]}, "run_times": {"this_property": ["Our DFT code, r²SCAN+rVV10 single point with density of states, 2 runs (14 atoms, 48 k-points, 504-point k-mesh for the density of states): 18 to 21 s each on 16 vCPUs (AMD EPYC).", "Of these, the runs added for the analysis of the shells (methods run: r²SCAN+rVV10) used 5.6 vCPU-minutes.", "Of these, the runs added for the analysis of the band edges (methods run: r²SCAN+rVV10) used 4.8 vCPU-minutes.", "A calculation may also rest on runs that weren't added for it."]}}